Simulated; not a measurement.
{"formula": "Rb3AgHg2F9", "space_group": "P-3m1", "property": "relaxed structure and formation energy", "method": {"name": "r²SCAN", "program": "dft", "known_error": "On oxides and halides in our tests, it missed measured formation enthalpies by 0.07 eV per atom and volumes by 1% on average. Its competing phases and elements may have used any of our builds. Put on one zero, their energies agreed within 0.13 meV per atom in nine of ten, but about one magnetic run in fifty ended in another state."}, "notes": ["A learned potential took the relaxation's first steps, and DFT finished it. No distortion of lower symmetry was looked for, except any that an order of spins or orbitals brings, so the crystal may be unstable against one.", "The values with spin–orbit coupling rest on a further run, with no atom moved and the spins started along c. All the others leave it out.", "The hull is built from a list of measured and predicted phases of these elements, in the same method. Most of those were relaxed by a learned potential and then loosely by DFT, which in a few left the potential's cell as it was.", "In our tests the cohesive energies of 22 transition metals missed by 0.4 eV per atom on average, and a compound carries its elements' errors in proportion.", "The states at the Fermi level are averaged over about 0.1 eV.", "A label such as Rb1 counts that element's sites, in the structure's order.", "The formation energy is relative to bcc Rb, fcc Ag, solid Hg and F₂ molecules.", "Our list of phases has no other structure of this formula, so none was compared.", "Without a U, r²SCAN can turn an insulating oxide or halide with moments into a metal.", "r²SCAN can give a metal moments that are too large, or that the real one lacks, and can choose the wrong order."], "caution": "Some of these results are doubtful; see the notes after them.", "structure": {"cell": {"a": 6.33, "c": 7.769}, "sites": [["Rb", "1a", 0, 0, 0], ["Rb", "2d", "1/3", "2/3", 0.3374], ["Ag", "1b", 0, 0, 0.5], ["Hg", "2d", "1/3", "2/3", 0.828], ["F", "3e", 0.5, 0, 0], ["F", "6i", 0.1647, 0.8353, 0.6625]], "relaxed_in": "r²SCAN", "before_relaxation": {"source": "a calculated one from the Alexandria database", "space_group": "P-3m1", "cell": {"a": 6.447, "c": 7.917}, "sites": [["Rb", "1a", 0, 0, 0], ["Rb", "2d", "1/3", "2/3", 0.3384], ["Ag", "1b", 0, 0, 0.5], ["Hg", "2d", "1/3", "2/3", 0.8284], ["F", "3e", 0.5, 0, 0], ["F", "6i", 0.1652, 0.8348, 0.6629]]}}, "values": {"formation_energy_eV_per_atom": -2.117, "energy_above_hull_meV_per_atom": 21, "cohesive_energy_eV_per_atom": 3.05, "band_gap_eV": 0.0, "states_at_fermi_level_per_eV_per_atom": 0.13, "unenhanced_sommerfeld_coefficient_mJ_per_K2_per_mol_of_atoms": 0.31, "density_g_per_cm3": 5.77, "volume_Å3_per_atom": 17.97, "magnetic_order": "antiferromagnetic", "kind_of_order_is_decided_in_this_method": false, "net_moment_μB_per_formula_unit": 0.0, "formation_energy_with_spin_orbit_eV_per_atom": -2.112, "band_gap_with_spin_orbit_eV": 0.0, "states_at_fermi_level_with_spin_orbit_per_eV_per_atom": 0.13, "dimensions_of_bonding": 3, "is_polar": false, "nearest_neighbours_Å": {"Ag–F": 2.2, "Hg–F": 2.25, "Rb–F": 3.13}, "neighbours": {"Rb1": "12 F (6 at 3.16 and 6 at 3.18 Å) [RbF₁₂ cuboctahedron]", "Rb2": "12 F (3 at 3.13, 6 at 3.16 and 3 at 3.20 Å) [RbF₁₂ cuboctahedron]", "Ag": "6 F at 2.20 Å [AgF₆ octahedron]", "Hg": "6 F (3 at 2.25 and 3 at 2.26 Å) [HgF₆ octahedron]", "F1": "2 Hg at 2.26 Å (180° apart) and 4 Rb (2 at 3.16 and 2 at 3.20 Å)", "F2": "1 Ag at 2.20 Å, 1 Hg at 2.25 Å (Ag–F–Hg 180°) and 4 Rb (1 at 3.13, 2 at 3.16 and 1 at 3.18 Å)"}, "shortest_distances_of_other_pairs_Å": {"Rb–Hg": 3.81, "Rb–Ag": 3.87}, "lowest_mixture_of_other_formulas": [{"formula": "RbHgF3", "space_group": "Pnma", "share_of_atoms": 0.667, "formation_energy_eV_per_atom": -2.174, "structure_is_by_analogy": true}, {"formula": "RbAgF3", "space_group": "I4/mcm", "share_of_atoms": 0.333, "formation_energy_eV_per_atom": -2.067, "structure_is_from": "the Materials Project"}], "energy_above_that_mixture_meV_per_atom": 21}, "notes_on_the_results": {"notes": ["Through its 6 F, Ag shares corners with 6 Hg. Through its 6 F, Hg shares corners with 3 Ag and 3 Hg (Hg–F–Hg 180°). That count leaves out Rb.", "The RbHgF₃ in the mixture lies 11 meV per atom below a measured form, which is in space group Pm-3m (COD 1527534).", "The magnetic order is undecided, since the lowest states are too close to rank with confidence.", "The Ag ions lie on a symmetry axis and, by a rough count from the net moment, may have their d level partly filled, and no run started from a Jahn–Teller distortion that alternates from ion to ion. So r²SCAN could have missed a gap that needs such a distortion, or an order of the orbitals or charges.", "Its Fermi level lies about 0.2 eV below a gap of about 1.1 eV, with 2 holes between them for every 30 atoms."]}, "run_times": {"relaxation_and_ground_state": ["The learned potential PET-MAD, first guess at the structure, which DFT may not use (15 atoms): 7 s on 4 vCPUs (AMD EPYC).", "r²SCAN single point, 4 runs (15 atoms): from 9 s (100 k-points, light settings) to 28 s (144 k-points, spin-polarised, light settings) on 4 vCPUs (Intel Xeon), summing to 62 s.", "r²SCAN single point, 11 runs (spin-polarised): from 7 s (30 atoms, 36 k-points, light settings) to 73 s (60 atoms, 48 k-points, light settings) on 16 vCPUs, summing to 3.5 min.", "r²SCAN relaxation (15 atoms, 144 k-points, spin-polarised, 4 steps): 6 s on 16 vCPUs (AMD EPYC).", "r²SCAN single point with band energies (30 atoms, 243 k-points, bands at 77 k-points, spin-polarised): 32 s on 16 vCPUs (AMD EPYC).", "r²SCAN single point with density of states (30 atoms, 50 k-points, 400-point k-mesh for the density of states, spin-polarised): 30 s on 16 vCPUs (Intel Xeon).", "r²SCAN+SOC single point with density of states (30 atoms, 50 k-points, 400-point k-mesh for the density of states): 2.2 min on 16 vCPUs (Intel Xeon).", "Together these used 1.9 vCPU-hours."]}}